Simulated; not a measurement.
{"fragment": "CH2C(C)CH2O", "formula": "C4H4O", "face": "Ru(10-15)", "about": "Part of a network of reactions for the thermal atomic layer deposition of Ru on itself. The slab was cut from the crystal at rev-vdW-DF2's lattice (a = 2.711, c = 4.276 Å), and is 7.2 Å thick, with its lowest 50% of atoms held. It has narrow (0001) terraces, between steps of both close-packed sorts. In rev-vdW-DF2's tests of this slab with Cl, CO and an adatom, a finer k-mesh than the energies' moved an energy of adsorption by up to 0.01 eV (0.6%), a wider cell (where the site was the same) by 0.01 eV (0.6%), and more held layers by 0.13 eV (7.0%), where the percentages are of those energies' mean size.", "method": "Plane-wave PAW DFT. rev-vdW-DF2 made the structures and vibrations, from starts that learned potentials proposed, and r²SCAN+rVV10, optB88-vdW and RPBE are single points on those structures. optB88-vdW is close kin to rev-vdW-DF2, so their agreement shows little, and RPBE has no dispersion, so it binds large fragments too weakly. A star marks what is adsorbed. Each fragment is alone in its cell on a clean face, where a film that grows is crowded and rough. Energies are electronic, with no zero-point energy unless they say so. The slab is Ru80, with its lowest 40 atoms held, in a cell of 1.35 nm² by 22.5 Å, with a dipole correction. Its k-mesh is 2×2 shifted for structures and 3×3 for energies, which are extrapolated from a Gaussian smearing of 0.2 eV. Each energy had a search for lower electronic states. rev-vdW-DF2's also tested for a magnet, and the other methods have spin only where it found one. Free molecules and solids were relaxed in rev-vdW-DF2 too, in cells and meshes of their own, and each method has one cutoff for them and the slab. Atoms count as bonded within 1.22 times the sum of their covalent radii plus 0.1 Å, and hollows of different stacking aren't told apart. Wavenumbers are with the slab held still, so by the reduced mass the stretch of a bond to one of its atoms is too low, by up to about half where that atom is much the lighter.", "search": "The learned potential PET-MAD relaxed 112 starts, which were made by docking it at random sites. It then tried 96 changes to the lowest. Another learned potential relaxed 144 more starts. DFT relaxed 5 of the proposed structures.", "known_errors": ["Against 9 binding energies of H, O and small molecules on Ru, Rh and Ir, derived from measurements, the mean absolute error was 0.33 eV (29% of the mean size) in rev-vdW-DF2, 0.49 (43%) in r²SCAN+rVV10, 0.33 (29%) in optB88-vdW and 0.29 (25%) in RPBE. In rev-vdW-DF2, all of them were too strong. RPBE's error is mostly that of NH₃ and two alkanes, which it binds too weakly or not at all. In rev-vdW-DF2, 7 differences between them of over 0.2 eV (0.61 on average) were 25% off, and 100% had the right sign. So rev-vdW-DF2 missed our pass mark (0.2 eV and 25%, with differences under 50% off and 85% right in sign). Trends between faces are barely tested. No measured case had a halogen, a precursor or a large ligand, or was on Mo or a compound.", "A random 75 early fragments were searched again, about three times as hard and from another seed. In rev-vdW-DF2 that found a state over 0.1 eV lower (3% of a mean formation energy) in 6 of them, by at most 0.8 eV. The larger ones among them had had about 50 to 65 starts on PET-MAD, where later ones have 112."], "first_starts_that_became_something_else_on_PET-MAD": {"CH2C(C)CHO* + H*": 12, "cyclo[C(C)CH2OCH2]*": 2, "cyclo[C(C)(CH2)CH2O]*": 1}, "formation_energy_eV": {"reaction": "4 CH4(g) + H2O(g) → CH2C(C)CH2O* + 7 H2(g)", "rev-vdW-DF2": 2.8, "r²SCAN+rVV10": 3.13, "optB88-vdW": 2.83, "RPBE": 4.62, "range": "1.82 eV, 54% of their mean size (0.33 eV without RPBE)", "signs": "agree"}, "in_rev-vdW-DF2": {"bonded": "C to 3 Ru; C to 1 Ru (×2); O to 1 Ru", "bonds_to_the_slab_Å": {"C1–Ru(s)": [2.03, 2.06, 2.06], "C2–Ru(s)": [2.41], "C3–Ru(s)": [2.17], "O9–Ru(s)": [1.92]}, "own_bonds_Å": {"C1–C2": 1.45, "C2–C3": 1.44, "C3–H4": 1.1, "C3–H5": 1.1, "C2–C6": 1.53, "C6–H7": 1.1, "C6–H8": 1.11, "C6–O9": 1.42}, "bader_charge_e": -1.07, "bader_charges_e": {"C1": -0.5, "C2": -0.09, "C3": -0.17, "H4": 0.03, "H5": 0.05, "C6": 0.51, "H7": 0.03, "H8": 0.03, "O9": -0.95}, "work_function_eV": {"clean": 4.87, "with_it": 4.69}, "d_band_centre_of_the_bonded_atoms_when_clean_eV": -1.45, "largest_move_of_a_slab_atom_Å": 0.13, "wavenumbers_cm-1": "84 127 159 231 280 369 406 446 510 549 598 667 834 865 937 967 988 1172 1193 1265 1309 1392 1418 2883 2943 2966 3059", "poses_and_their_eV_above_it_on_the_structures_mesh": [["C to 3 Ru; C to 1 Ru (×2); O to 1 Ru", 0.0], ["C to 3 Ru; C to 1 Ru (×2); O to 2 Ru", 0.02], ["C to 4 Ru; C to 1 Ru (×2); O to 2 Ru", 0.18]], "structure_Å": "C1 0.00 0.00 -0.04; C2 0.77 0.29 1.16; C3 0.98 1.64 1.60; H4 1.46 1.78 2.57; H5 0.21 2.39 1.35; C6 1.12 -0.86 2.11; H7 1.38 -0.46 3.10; H8 0.23 -1.51 2.21; O9 2.22 -1.66 1.66; Ru(s) 0.15 1.39 -1.52; Ru(s) 0.47 -1.41 -1.47; Ru(s) -1.95 -0.26 -0.64; Ru(s) 2.37 1.60 -0.06; Ru(s) 2.79 -1.17 -0.10"}, "run_times": ["a search for a fragment's poses with the learned potential PET-MAD (89 atoms): 707 s on 16 vCPUs (Intel Xeon).", "relaxations with a learned potential, and not DFT (89 atoms): 18 s on one shared H100.", "rev-vdW-DF2 relaxation of a slab, 6 runs (80 to 89 atoms): 45 to 375 s each on 16 vCPUs (AMD EPYC, Intel Xeon).", "rev-vdW-DF2 single point on a slab, with a search for lower electronic states, 4 runs (80 to 89 atoms): 29 to 613 s each on 16 vCPUs (AMD EPYC).", "r²SCAN+rVV10 single point on a slab, with a search for lower electronic states, 2 runs (80 to 89 atoms): 156 to 234 s each on 16 vCPUs (AMD EPYC).", "optB88-vdW single point on a slab, with a search for lower electronic states, 2 runs (80 to 89 atoms): 54 to 83 s each on 16 vCPUs (AMD EPYC, Intel Xeon).", "RPBE single point on a slab, with a search for lower electronic states, 2 runs (80 to 89 atoms): 37 to 165 s each on 16 vCPUs (AMD EPYC, Intel Xeon).", "rev-vdW-DF2 force constants of an adsorbate by finite differences in the DFT code, 2 runs (89 atoms): 506 to 664 s each on 16 vCPUs (AMD EPYC)."]}